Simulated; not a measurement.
{"formula": "Y2Nb4Ga3C3", "space_group": "C2/c", "property": "magnetic ground state among collinear orders", "method": {"name": "r²SCAN", "program": "dft", "known_error": "On metals with no moment on V to Ni or in an f shell in our tests, it told rightly whether a magnet has a net moment or is an antiferromagnet in 4 of 7, gave moments to 7 of 18 that have no magnetic order, and made weak magnets' moments several times too large. Its competing phases and elements may have used any of our builds. Put on one zero, their energies agreed within 0.13 meV per atom in nine of ten, but about one magnetic run in fifty ended in another state."}, "notes": ["The moments are spins alone, and a site's is that within a sphere whose radius is about 0.4 of its atom's shortest bond.", "A label such as Nb1 counts that element's sites, in the structure's order.", "The polarisation is averaged over about 0.1 eV."], "caution": "Some of these results are doubtful; see the notes after them.", "values": {"magnetic_order": "ferromagnetic", "kind_of_order_is_decided_in_this_method": false, "net_moment_μB_per_formula_unit": 0.63, "magnetisation_T": 0.039, "site_moments_μB": {"Y": 0.04, "Nb1": 0.03, "Nb2": 0.03}, "spin_polarisation_at_fermi_level_percent": 12, "list_of_orders": [{"order": "parallel spins", "energy_meV_per_magnetic_atom": 0}, {"order": "no moments", "energy_meV_per_magnetic_atom": 2.8}]}, "structure": {"cell": {"a": 9.767, "b": 5.623, "c": 14.291, "beta": 103.64}, "sites": [["Y", "8f", 0.04, 0.0801, 0.8849], ["Nb", "8f", 0.1115, 0.4047, 0.0806], ["Nb", "8f", 0.2283, 0.4222, 0.4195], ["Ga", "4e", 0, 0.4329, 0.25], ["Ga", "8f", 0.243, 0.156, 0.2524], ["C", "4c", 0.25, 0.25, 0], ["C", "8f", 0.0868, 0.2605, 0.4999]], "relaxed_in": "r²SCAN", "starting_structure": "a calculated one from the Open Quantum Materials Database"}, "ground_state": {"method": "r²SCAN", "program": "dft", "energy_above_hull_meV_per_atom": 34}, "notes_on_the_results": {"notes": ["By their coarse meshes of k-points, the list's energies can be several meV off.", "The magnetic order is undecided, since the lowest states are too close to rank with confidence. One of them has no moments, and the values are for another. DFT often gives a metal weak moments that the real one lacks, so this one's may not be real.", "No state is clearly lower than this one, of those found from eight collinear starts. The list's distances and energies, per Y or Nb atom, are from rougher runs with fewer k-points, on the structure relaxed from parallel spins. With the full k-points, and relaxed only where that promised a gain, the best other state lies 2.7 meV per Y or Nb atom higher. One rougher run, whose opposed spins are slight within the atomic spheres, ended 1.1 meV per Y or Nb atom above parallel spins, and isn't counted among the other states."]}}